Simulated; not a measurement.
{"formula": "FeSc(AsO4)2", "space_group": "I-4m2", "property": "lattice thermal conductivity", "of": {"temperature_K": 600}, "method": {"name": "the phonons' Boltzmann equation with three-phonon, four-phonon and isotope scattering but none by spins, and wave-like tunnelling between branches, on forces from r²SCAN+U", "program": "The DFT code, phono3py 4.13 and FourPhonon 1.3, with our own scripts for the force constants", "known_error": "In our test of r²SCAN near 300 K on 7 crystals with such strongly damped phonons, it was typically a factor of 1.4 from the measured value, and mostly too low. None of those was a metal or a magnet, or held hydrogen."}, "notes": ["The crystal is taken as perfectly ordered, and any mixing of its elements on one kind of site, as in a solid solution, would usually lower the conductivity, and greatly if their masses differ widely.", "The conductivity is a mean over directions, for the perfect lattice as it is at 0 K, whether or not that survives to this temperature.", "The force constants were fitted to the forces in 58 randomly displaced supercells, with Born charges found by perturbation theory with PBEsol+U, on the crystal as relaxed in that, with a U of 3.5 eV on Fe.", "The strongest bonds set the cubic forces' share, which says little of a loosely held atom.", "The carriers' medians are weighted by the heat that each mode carries, and that of the free path needn't be the product of the other two. These medians follow whichever modes still carry the heat, so more scattering can raise them.", "Branches are counted from the lowest at each wavevector.", "The phonons' mesh has 686 wavevectors, and a listed mode's share of the heat is that of all its equivalent wavevectors together. The modes nearest Γ also stand for the longer waves that the mesh misses, so their shares, and those of the lowest frequencies, depend on the mesh. The four-phonon rates are sampled at random, so the lifetime and share of a mode that is scattered mostly that way can be far off.", "Tunnelling between branches is in the conductivity, and is left out of the shares of the heat and of the medians.", "An element's sites are numbered in the order in which the structure lists them.", "The heat capacity and the diffusivity too are the vibrations' alone.", "Wavevectors q are in the reciprocal axes of the conventional cell.", "The remaining notes are on the crystal's structure and ground state.", "In our tests on oxides, the gap in r²SCAN with a U missed measured ones by 0.5 eV on average, and was about as often too wide as too narrow.", "r²SCAN+U can choose the wrong magnetic order, or give one to a crystal that really has none."], "caution": "Some of these results are doubtful; see the notes after them.", "values": {"conductivity_W_per_m_K": 2.2, "conductivity_by_axis_W_per_m_K": {"a": 2.1, "b": 2.1, "c": 2.3}, "isotopically_pure_conductivity_W_per_m_K": 2.2, "conductivity_in_100_nm_grains_W_per_m_K": 2.0, "conductivity_by_axis_within_one_100_nm_grain_W_per_m_K": {"a": 2.0, "b": 2.0, "c": 2.2}, "frequency_below_which_heat_is_carried_in_100_nm_grains_cm-1": {"50%": 115, "90%": 378}, "percent_of_heat_by_the_lowest_three_branches_in_100_nm_grains": 53, "lattice_thermal_diffusivity_mm2_per_s": 0.65, "isochoric_heat_capacity_MJ_per_m3_K": 3.35, "heat_carriers": {"median_free_path_nm": 2.0, "median_speed_km_per_s": 2.9, "median_lifetime_ps": 0.68, "percent_of_heat_capacity_that_carries_half_the_heat": 1.7}, "frequency_below_which_heat_is_carried_cm-1": {"50%": 99, "90%": 356}, "percent_of_heat_by_frequency_cm-1": {"0 to 100": 51, "100 to 200": 24, "200 to 300": 11, "300 to 400": 6, "400 to 500": 2, "500 to 600": 0, "600 to 700": 0, "700 to 800": 1, "over 800": 5}, "percent_of_heat_by_branch": {"1": 26, "2": 15, "3": 16, "4": 3, "5": 2, "6": 3, "7 to 36": 34}, "modes_that_carry_the_most_heat": [{"branch": 1, "at": "q = (1/7, 0, 0)", "equivalent_wavevectors": 4, "frequency_cm-1": 21, "speed_km_per_s": 2.9, "lifetime_ps": 35, "percent_of_heat": 7.3}, {"branch": 3, "at": "q = (1/7, 0, 0)", "equivalent_wavevectors": 4, "frequency_cm-1": 53, "speed_km_per_s": 7.1, "lifetime_ps": 2.8, "percent_of_heat": 3.5}, {"branch": 3, "at": "q = (1/7, 0, 1/7)", "equivalent_wavevectors": 8, "frequency_cm-1": 84, "speed_km_per_s": 7.5, "lifetime_ps": 1.2, "percent_of_heat": 3.3}, {"branch": 3, "at": "q = (0, 0, 1/7)", "equivalent_wavevectors": 2, "frequency_cm-1": 68, "speed_km_per_s": 8.5, "lifetime_ps": 2.6, "percent_of_heat": 2.7}, {"branch": 3, "at": "q = (1/7, 1/7, 0)", "equivalent_wavevectors": 4, "frequency_cm-1": 66, "speed_km_per_s": 6.3, "lifetime_ps": 2.7, "percent_of_heat": 2.4}, {"branch": 1, "at": "q = (1/7, 0, 1/7)", "equivalent_wavevectors": 8, "frequency_cm-1": 38, "speed_km_per_s": 3.6, "lifetime_ps": 3.7, "percent_of_heat": 2.2}, {"branch": 2, "at": "q = (1/7, 0, 0)", "equivalent_wavevectors": 4, "frequency_cm-1": 29, "speed_km_per_s": 4.1, "lifetime_ps": 4.7, "percent_of_heat": 2.0}, {"branch": 2, "at": "q = (1/7, 0, 1/7)", "equivalent_wavevectors": 8, "frequency_cm-1": 46, "speed_km_per_s": 4.2, "lifetime_ps": 2.4, "percent_of_heat": 2.0}], "heat_capacity_weighted_anharmonic_linewidth_percent_of_frequency": 7.6, "cubic_forces_at_classical_thermal_displacements_percent_of_harmonic": 21, "four_phonon_percent_of_heat_carrying_phonons_scattering": 22, "tunnelling_percent_of_conductivity": 42}, "structure": {"cell": {"a": 6.626, "c": 6.107}, "sites": [["Fe", "2a", 0, 0, 0], ["Sc", "2c", 0, 0.5, 0.25], ["As", "2b", 0, 0, 0.5], ["As", "2d", 0, 0.5, 0.75], ["O", "8i", 0.1871, 0, 0.6855], ["O", "8i", 0.3095, 0, 0.0656]], "relaxed_in": "r²SCAN+U (U = 2.5 eV on Fe)", "starting_structure": "a calculated one from the Alexandria database"}, "ground_state": {"method": "r²SCAN+U", "program": "dft", "energy_above_hull_meV_per_atom": 54, "magnetic_order": "antiferromagnetic"}, "notes_on_the_results": {"notes": ["The forces are those of the antiferromagnetic state that was calculated, at 0 K. Its spins then have less symmetry than the crystal, so the fit averages the force constants over their domains, and misses the harmonic forces by 0.9%. Heat that the spins carry is left out, and so is their scattering of phonons. That scattering would lower the lattice's part, above all where the spins are disordered. In our test at 300 K, MnF₂, MnO and MnTe, and NiO and Fe₂O₃ with a U, came out at 0.7 to 1.4 times their measured conductivities, but Cr₂O₃ at 3.4 times.", "The conductivity would be 18% higher without four-phonon scattering, and unchanged in the relaxation-time approximation.", "Our own correction for the longest sound waves, which phono3py's mesh samples poorly, gives 7% of the conductivity.", "The grains' walls are taken to scatter every phonon. The conductivity in grains includes 0.91 W/(m K) of tunnelling, which was calculated again with the walls' scattering added to the modes' widths. The values by axis within one grain include tunnelling.", "Tunnelling isn't calculated again for the mean values without four-phonon scattering and with one isotope of each element, but is held at 0.91 W/(m K).", "By the fitted force constants, the lowest optical mode at Γ is 93 cm⁻¹, moving the atoms mostly perpendicular to c, with 100% of its kinetic energy on O (59% on O1 and 41% on O2); and the lowest mode of the waves that double the cell, at q = (1/2, 1/2, 0), is 91 cm⁻¹, with 62% of its kinetic energy on Fe, 22% on As (15% on As2) and 16% on O (13% on O2). A mode can be low because its atoms are heavy, so these shares needn't show which atom is held most loosely.", "At 600 K its phonons are strongly damped. Heat then also shifts their frequencies, which is left out, and can change the value by a third or more.", "A separate calculation of its harmonic spectrum, by frozen waves, found no imaginary mode at its own wavevectors."]}, "run_times": {"this_property": ["Drawing of randomly displaced supercells: 2 s on 4 vCPUs (AMD EPYC).", "r²SCAN+U single point, 62 runs (spin-polarised): from 14 s (72 atoms, 4 k-points) to 75 s (120 atoms, 2×2×2 k-mesh) on 16 vCPUs, summing to 36 min.", "PBEsol+U single point (24 atoms, 32 k-points, spin-polarised): 22 s on 4 vCPUs (AMD EPYC).", "PBEsol+U single point (24 atoms, 144 k-points, spin-polarised): 27 s on 16 vCPUs (Intel Xeon).", "PBEsol+U relaxation (24 atoms, 32 k-points, spin-polarised, 6 steps): 14 s on 16 vCPUs (AMD EPYC).", "PBEsol+U single point with band energies, 2 runs (24 atoms, 144 k-points, spin-polarised): 26 s (bands at 12 k-points) and 41 s (bands at 64 k-points) on 16 vCPUs (AMD EPYC).", "PBEsol+U DFPT permittivity and Born charges with their ground state (24 atoms, 48 k-points, further k-points of its own for the field's response, spin-polarised): 49 s on 16 vCPUs (AMD EPYC).", "phono3py and FourPhonon, phonon Boltzmann transport with three-phonon scattering and randomly sampled four-phonon processes, after a fit of force constants to given forces (12 atoms, 686 three-phonon q-points): 3.8 min on 16 vCPUs (AMD EPYC).", "Together these used 11 vCPU-hours."]}}